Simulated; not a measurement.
{"formula": "BaPt2ZnIn", "space_group": "I-4m2", "property": "Bader charges", "method": {"name": "r²SCAN, with Bader's analysis of the density", "program": "our DFT code", "known_error": "In our tests on over 100 crystals, our DFT code's and VASP's mean charges of an element differed by 0.01 e in the median, and by about 0.3 e at most, in perchlorates, where our DFT code's match a calculation with all the electrons."}, "notes": ["A Bader charge is not an oxidation state: in a salt it's usually smaller, and in an alloy it also counts how the atoms share the space.", "Our own script averages the atoms' charges, and gives any maximum of the density on a bond between two like atoms of a non-metal or metalloid to those atoms.", "Electrons between the atoms, as in an electride, count as an atom's unless the density has a maximum there.", "The values leave out spin–orbit coupling."], "values": {"mean_charges_e": {"Ba": 1.31, "Pt": -1.14, "Zn": 0.38, "In": 0.6}, "mean_basin_volumes_Å3": {"Ba": 24.8, "Pt": 26.9, "Zn": 15.5, "In": 19.2}}, "structure": {"cell": {"a": 4.414, "c": 11.621}, "sites": [["Ba", "2a", 0, 0, 0], ["Pt", "4e", 0, 0, 0.3827], ["Zn", "2c", 0, 0.5, 0.25], ["In", "2d", 0, 0.5, 0.75]], "relaxed_in": "r²SCAN", "starting_structure": "a calculated one from the Open Quantum Materials Database"}, "ground_state": {"method": "r²SCAN", "program": "our DFT code", "energy_above_hull_meV_per_atom": 58, "magnetic_order": "none"}, "run_times": {"this_property": ["Our DFT code, r²SCAN single point with Bader charges (5 atoms, 864 k-points): 27 s on 4 vCPUs (AMD EPYC)."]}}